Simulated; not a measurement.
{"formula": "KMgAlH6", "space_group": "P312", "property": "orbital make-up of the electronic states", "method": {"name": "r²SCAN, with Löwdin's projections of the states", "program": "our DFT code", "known_error": "In our tests on 61 crystals, our DFT code and VASP agreed within 0.05 eV on a centre and 1 point on a share nine times in ten, but another choice of orbitals often changes a share by 10 to 60% of itself, and typically moves a centre by 0.1 eV, or by 0.3 for an early metal's d and 0.7 for a metal's p."}, "notes": ["Our DFT code projects the states on free atoms' orbitals, made orthogonal by Löwdin's method, and our own script averages over energy, so counts and shares are approximate.", "A shell's centre is the mean energy of the middle 80% of its filled states, over all its element's atoms, and its marks are the means around their 10% and 90% points. Its count includes its share of the bonds, so a formally empty shell has one too.", "Energies are from the valence-band top, and states are counted down to −12 eV, or −17 for K 3p and Al 3p. A shell may have gaps between its marks, so its centre is a mean and needn't be a level. Weight in a distant band can pull a mark far out, and the centre too.", "The shares of the highest filled and the lowest empty state are means over any states that are degenerate with them. Those within 0.3 eV can differ, since a flatter band nearby can outweigh that state.", "The remaining notes are on the crystal's structure and ground state.", "The gap in r²SCAN is typically 20 to 30% too narrow, by our tests."], "caution": "Some of these results are doubtful; see the notes after them.", "values": {"filled_shells": {"K 3p": {"electrons_per_atom": 6.0, "centre_eV": -12.46, "lower_mark_eV": -12.5, "upper_mark_eV": -12.4}, "Al 3p": {"electrons_per_atom": 2.1, "centre_eV": -2.68, "lower_mark_eV": -3.9, "upper_mark_eV": -2.0}, "H 1s": {"electrons_per_atom": 1.4, "centre_eV": -1.84, "lower_mark_eV": -5.4, "upper_mark_eV": -0.2}}, "shares_within_0.3_eV_of_the_valence_band_top_percent": {"H 1s": 94, "Al 3p": 2, "the rest": 4}, "shares_within_0.3_eV_of_the_conduction_band_bottom_percent": {"H 1s": 1, "Al 3p": 1, "the rest": 98}, "shares_of_the_highest_filled_state_percent": {"H 1s": 95, "Al 3p": 2, "the rest": 3}, "shares_of_the_lowest_empty_state_percent": {"the rest": 100}}, "structure": {"cell": {"a": 4.906, "c": 5.655}, "sites": [["K", "1a", 0, 0, 0], ["Mg", "1d", "1/3", "2/3", 0.5], ["Al", "1f", "2/3", "1/3", 0.5], ["H", "6l", 0.3902, 0.0282, 0.6775]], "relaxed_in": "r²SCAN", "starting_structure": "a calculated one from the Alexandria database"}, "ground_state": {"method": "r²SCAN", "program": "our DFT code", "energy_above_hull_meV_per_atom": 17, "magnetic_order": "none"}, "notes_on_the_results": {"notes": ["The highest energy at which K 3p holds most of the states is −12.39 eV, and the next band begins 5.40 eV above that.", "The rest of the states lies in shells that aren't named, such as most elements' outer s, or in no orbital, as between the atoms. At the conduction-band bottom it is so large that the named shells are a poor description. Most metals' empty p shells aren't projected on, so their neighbours' counts and shares take in part of that weight."]}, "run_times": {"this_property": ["Our DFT code, r²SCAN single point with density of states (9 atoms, 180 k-points, 1,690-point k-mesh for the density of states): 11 s on 16 vCPUs (Intel Xeon)."]}}